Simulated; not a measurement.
{"formula": "GaNb2Te4", "space_group": "C2/m", "property": "Bader charges", "method": {"name": "r²SCAN+rVV10, with Bader's analysis of the density", "program": "our DFT code", "known_error": "In our tests on over 100 crystals, our DFT code's and VASP's mean charges of an element differed by 0.01 e in the median, and by about 0.3 e at most, in perchlorates, where our DFT code's match a calculation with all the electrons."}, "notes": ["A Bader charge is not an oxidation state: in a salt it's usually smaller, and in an alloy it also counts how the atoms share the space.", "Our own script averages the atoms' charges, and gives any maximum of the density on a bond between two like atoms of a non-metal or metalloid to those atoms.", "Electrons between the atoms, as in an electride, count as an atom's unless the density has a maximum there.", "The values leave out spin–orbit coupling."], "values": {"mean_charges_e": {"Ga": 0.47, "Nb": 1.05, "Te": -0.64}, "mean_basin_volumes_Å3": {"Ga": 20.9, "Nb": 15.8, "Te": 32.7}}, "structure": {"cell": {"a": 15.955, "b": 3.619, "c": 6.675, "beta": 108}, "sites": [["Ga", "2a", 0, 0, 0], ["Nb", "4i", 0.2568, 0, 0.3239], ["Te", "4i", 0.1126, 0, 0.4693], ["Te", "4i", 0.3456, 0, 0.9978]], "relaxed_in": "r²SCAN+rVV10", "starting_structure": "a calculated one from the Alexandria database"}, "ground_state": {"method": "r²SCAN+rVV10", "program": "our DFT code", "energy_above_hull_meV_per_atom": 118, "magnetic_order": "none"}, "notes_on_the_results": {"notes": ["The remaining notes are on the crystal's structure and ground state.", "The crystal lies 118 meV per atom above another structure of this formula, one built by analogy with a form of GeNb₂Te₄, in space group P2_1/c."]}, "run_times": {"this_property": ["Our DFT code, r²SCAN+rVV10 single point with Bader charges (7 atoms, 588 k-points): 24 s on 16 vCPUs (Intel Xeon)."]}}